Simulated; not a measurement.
{"film": "amorphous In–Zn oxide (In:Zn = 1:2)", "defect": "an oxygen vacancy", "method": "Plane-wave PAW DFT in VASP 6.6.1, with the potentials In_d, Ga_d_GW, Zn, O and H, at 450 eV, in a periodic amorphous cell of about 72 metal atoms, made self-consistent at the one k-point (¼, ¼, ¼). Each run begins with a rough one in PBEsol, which in a charged cell gives a BRMIX warning, as it starts from neutral atoms. Every run is a single point at a structure that r²SCAN relaxed in our DFT code, in a cell that a learned potential had quenched. A defect's structure is a minimum from a search about one site. It needn't be the lowest there, nor its charge the stable one. The cell has one defect for about 100 O, and a uniform background cancels any charge. Its O are matched to the perfect film's by the least movement, which also names any vacant site, and a distance from the defect is from the nearest of that site and its H. r²SCAN and LAK are meta-GGAs, and HSE06 is a screened hybrid. A quadrupole coupling, as NMR sees it, is C_Q = eQV_zz/h, where V_zz is the largest principal value in size of the electric field gradient at the nucleus, with the atoms at rest and no spin. η is that tensor's asymmetry, from 0 to 1, and near 1 the sign of C_Q means little. Q is 2.85783 for ²H, −25.58 for ¹⁷O, 772 for ¹¹⁵In, 107 for ⁷¹Ga and 122 for ⁶⁷Zn, in mb (Pyykkö, Mol. Phys. 116, 1328, 2018), the last good to 8%. The cores are frozen, so their polarisation is left out. The atoms described are any H, any hydroxyl's O, the nearest metal to any H on metal and, where electrons are trapped, the nearby metal or pair of metals whose spheres gain most s electrons in r²SCAN. Beside an H, those must also match the metals that hold the electrons in our DFT code. If that leaves no O or no metal, the most changed one is added, which is that within 4 Å whose 1s level the defect moves most, up or down. In, Ga and Zn count as bonded to O within 2.65, 2.35 and 2.5 Å, and to H within 2.45, 2.2 and 2.25, and H to O within 1.3.", "film's_making": "The film is modelled by 7 cubic, periodic and stoichiometric cells of 156 atoms, with no surface and no hydrogen of their own. A learned potential cooled each from a melt, at 10 K/ps from 1,900 to 700 K, at no pressure. 1 more of this film's cells was dropped for beginning to crystallise. r²SCAN relaxed the cells to zero pressure, though a cube keeps a shear stress of about 1 GPa, and aged them: it put a vacancy (neutral, and +2) or a proton at each O, or a hydride beside each metal atom, relaxed, undid that and relaxed again, and kept any form that was over 0.04 eV lower with no O–O or metal–metal bond. A wider search can still find lower ones. A sputtered or ALD film isn't made so, and its structure may differ.", "known_errors": "Against PySCF's r²SCAN with all electrons in 11 small molecules, the gradients at In, Ga and Zn were on average 10 to 12% too small with the usual potentials, and 2 to 4% with semicore ones, which free the next s and p shells. With either they were about 4% too small at O, and 3% too large at H. In four cells of amorphous InGaZnO₄, semicore potentials raised In's by 10%, Ga's by 9% and Zn's by 4%. No value here is corrected for that. In five defects' cells with the usual potentials, a cutoff of 600 eV or four k-points moved an element's in r²SCAN by under 1% on average. No larger cell was tried, and no second code has repeated a film.", "lab_check": "Against seven measured couplings of Zn, Ga and O in crystalline oxides and hydroxides, r²SCAN's median miss was 20%, which misses our bar of 15%, LAK's 20% and HSE06's 18%. r²SCAN's were 20 to 26% too small at three Ga, 43% at the one Zn, and up to 17% too large at three O. With semicore potentials, which we tried afterwards, its median miss was 18%. We found none at In or H, or in a film.", "series": "Quadrupole couplings: oxygen vacancies in amorphous In–Zn oxide (In:Zn = 1:2)", "cell": {"name": "cell 2, site 115", "atoms_with_no_defect": "In24 Zn48 O84", "side_Å": 12.53, "film's_density_g/cm³": 6.17}, "charge": "+2", "metals_about_the_vacant_site_in_the_perfect_film": "In3Zn", "atoms_within_4_Å_of_the_defect_or_described_below,_by_their_numbers_in_this_cell,_xyz_in_Å": "the vacant site: 0.00 0.00 0.00; In 6: 0.93 -1.26 1.75; O 75: -0.69 -2.11 0.90; Zn 32: 0.98 -0.29 -2.33; In 5: -2.41 -1.10 0.44; O 131: 2.53 -0.07 1.33; O 147: -0.56 2.36 -1.63; O 146: -2.18 -1.35 -1.56; In 17: -0.54 3.13 0.27; O 129: -2.83 0.70 1.33; O 123: 1.52 2.76 0.81; O 81: 2.15 1.20 -2.13; In 13: 2.98 1.33 -0.14; O 140: 0.40 0.38 3.28; O 120: 1.13 -2.17 -2.34; O 124: -0.54 0.12 -3.40; Zn 62: -2.29 0.33 -2.73; O 117: 2.29 -2.81 0.82; O 83: -1.03 2.77 2.30; In 7: -0.98 -2.91 -2.37; Zn 64: 1.71 -3.50 -0.92", "nuclei": [{"nucleus": "¹⁷O of atom 75", "is": "the most changed O within 4 Å", "neighbours_(and_how_many_O_each_metal_has)": "Zn at 1.95 Å (4 O), In at 2.02 Å (5 O), In at 2.04 Å (4 O)", "from_the_defect_Å": 2.39, "in_the_perfect_film": "Zn at 1.92 Å (4 O), In at 2.03 Å (5 O), In at 2.08 Å (6 O)", "moved_from_there_Å": 0.62, "in_the_perfect_film_in_r²SCAN": {"C_Q_MHz": 3.82, "η": 0.16}, "C_Q_MHz": {"r²SCAN": 5.5, "LAK": 5.06, "HSE06": 5.77}, "η": {"r²SCAN": 0.44, "LAK": 0.47, "HSE06": 0.43}}, {"nucleus": "⁶⁷Zn of atom 32", "is": "the most changed metal within 4 Å", "neighbours": "O at 1.88, 1.90 and 1.90 Å; nearest metal Zn at 2.83 Å", "from_the_defect_Å": 2.55, "in_the_perfect_film": "O at 1.94, 1.99, 2.02 and 2.03 Å; nearest metal Zn at 3.05 Å", "moved_from_there_Å": 0.61, "in_the_perfect_film_in_r²SCAN": {"C_Q_MHz": -12.8, "η": 0.64}, "C_Q_MHz": {"r²SCAN": 55.5, "LAK": 56.4, "HSE06": 56.2}, "η": {"r²SCAN": 0.17, "LAK": 0.16, "HSE06": 0.19}}], "other_atoms_within_4_Å": {"columns": "the atom (and its neighbours), its distance from the defect in Å, C_Q in MHz in the perfect film in r²SCAN, the same here in r²SCAN, LAK and HSE06, and η here in r²SCAN", "rows": ["In 6 (5 O, was 6 O) 2.35 255 -253 -252 -267 0.53", "In 5 (4 O, was 5 O) 2.69 259 -265 -261 -280 0.86", "O 131 (In2Zn2) 2.86 2.27 3.17 3.02 3.28 0.37", "O 147 (In2Zn) 2.93 -3.78 -3.38 -3.21 -3.62 0.60", "O 146 (In2Zn2) 3.00 2.85 2.78 2.54 2.97 0.80", "In 17 (5 O, was 6 O) 3.19 -221 231 227 244 0.72", "O 129 (In2Zn, was In3Zn) 3.21 2.65 4.36 4.05 4.57 0.06", "O 123 (In3Zn) 3.25 -1.69 -1.57 -1.39 -1.76 0.89", "O 81 (In3Zn) 3.26 -2.13 1.91 1.86 1.92 0.58", "In 13 (5 O) 3.27 194 228 225 240 0.88", "O 140 (In4) 3.32 4.49 4.00 3.74 4.29 0.51", "O 120 (InZn3) 3.38 1.30 -1.86 -1.66 -1.95 0.59", "O 124 (Zn3) 3.44 4.59 4.70 4.51 4.88 0.15", "Zn 62 (4 O) 3.58 -27.3 -24.0 -24.3 -25.0 0.93", "O 117 (InZn3) 3.72 -2.37 2.32 2.28 -2.25 0.94", "O 83 (In3Zn) 3.75 3.28 4.82 4.45 5.10 0.07", "In 7 (5 O) 3.88 188 171 168 181 0.82", "Zn 64 (4 O) 4.00 18.9 17.7 18.1 18.1 0.94"]}, "run_times": ["r²SCAN ground state, with core levels and field gradients, in VASP, 2 runs (155 to 156 atoms): 468 to 508 s each on 16 vCPUs (AMD EPYC, Intel Xeon).", "LAK ground state, with core levels and field gradients, in VASP (155 atoms): 742 s on 16 vCPUs (AMD EPYC).", "HSE06 ground state, with core levels and field gradients, in VASP (155 atoms): 2,461 s on 16 vCPUs (AMD EPYC)."]}